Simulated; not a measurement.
{"formula": "Cs2UO4", "space_group": "I4/mmm", "property": "barrier to an atom's migration", "of": {"atom": "O", "mechanism": "interstitial", "path": "the easiest that leads in all three directions"}, "method": {"name": "r²SCAN in a supercell, on paths from nudged elastic bands in the learned potential PET-OMat", "program": "The DFT code, with UPET 0.3.1 and ASE 3.30 for the paths", "known_error": "For insulators' own interstitials we have compared only four barriers with measurements, and plain r²SCAN was 0.2 to 0.4 eV too low for F in three fluorites, and 0.06 for Ag in AgBr; the highest of those barriers is about 1.0 eV."}, "notes": ["The barrier is the least energy, above the lowest form of one isolated interstitial, at which the hops that were found join into one network in three directions. The energy to make the interstitial, its binding to other defects, and zero-point motion are left out.", "The supercell has 63 atoms and repeats every 12.0 Å, with the crystal's lattice held. The supercell is neutral, but its interstitial may pass charge to the crystal's bands, and a real one may be charged.", "The potential's own figures and the hops' lengths come from structures that the learned potential PET-OMat relaxed and DFT didn't. The potential was trained on PBE.", "An element's sites are numbered in the order in which the structure lists them.", "The search follows a limited number of forms and hops, and can miss a lower path.", "Fixed settings of the search for hops, unless a run says otherwise: BFGS relaxes the defect's forms to 0.015 eV/Å or for 150 steps, whichever comes first. Each hop is first relaxed halfway along, in up to 5 of the roomiest ways past the atoms in between. Only hops that may bear on a barrier, and a few more, get a band, by one of those ways. Another way gets one only if its middle lies below that band's top, so a lower way can be missed. A band starts with 5 to 9 images between its ends, and has springs of 1 eV/Å² and the improved tangent. FIRE moves it to 0.3 eV/Å or for 25 steps, and then, with its top image climbing and looser limits for the others, to 0.04 eV/Å or for 80 steps. A band that passes a resting place is split there. A top image that hasn't settled is then moved on its own, by BFGS. A hop is given up if its ends relax to other places, if over 0.12 eV/Å is left on its top image, or if an atom jumps over 2.2 Å between images. In a larger cell BFGS relaxes each form and saddle to 0.01 eV/Å or for 110 steps, with a saddle kept from moving along its unstable mode, or along its band if none is found. It counts as lost there if its fastest atom's distance to one of its 4 nearest neighbours changes by over 0.3 Å. Any band still running 120 minutes into the search is stopped, and so is any relaxation at 180 minutes.", "Fixed settings of the denser bands in PET-OMat: up to 12 hops that still have no saddle, and may decide the easiest path or the barrier that was asked for, get such bands from two starts, and keep the lower. Those have 7 to 35 images between their ends, whatever number the run has set, and springs of 5 eV/Å². FIRE moves them whole for up to 250 steps, and only then do their top images climb, by BFGS. They are given up 220 minutes into the search, and in this potential the search's other two limits on time are 180 minutes longer than usual.", "Fixed settings of DFT's correction of a hop: it takes up to 10 quasi-Newton steps, which start from the potential's force constants and move no atom over 0.2 Å. They end once the next is predicted to change the energy by under 0.02 eV, or 0.06 after the last that is allowed, and that change is added. A saddle whose first forces reach 0.15 eV/Å (rms) is also tested by a step off it, if any step is left.", "The values leave out spin–orbit coupling.", "The remaining notes are on the crystal's structure and ground state.", "Where empty 5f levels set the gap, that in r²SCAN can be far narrower than a hybrid functional's, and we haven't tested it against measurement.", "With spin–orbit coupling a gap in r²SCAN is usually too narrow, so it needn't be nearer the real one than the gap without."], "caution": "Some of these results are doubtful; see the notes after them.", "structure": {"cell": {"a": 4.404, "c": 14.974}, "sites": [["Cs", "4e", 0, 0, 0.3445], ["U", "2a", 0, 0, 0], ["O", "4c", 0, 0.5, 0], ["O", "4e", 0, 0, 0.1284]], "relaxed_in": "r²SCAN", "starting_structure": "a calculated one from the Materials Project"}, "values": {"barrier_in_all_three_directions_eV": 2.38, "hops_calculated_in_DFT": [{"between": "form B and form B", "atoms_move_in_step": false, "atoms_move_by_Å": [3.79, 0.76, 0.76], "saddle_above_the_lowest_form_eV": 2.38}, {"between": "form B and form B", "atoms_move_by_Å": [3.93, 0.76, 0.76], "saddle_above_the_lowest_form_eV": 2.52}], "neighbours_of_the_atom_that_moves_farthest": {"at_the_limiting_saddle": "3 Cs at 2.60 to 2.72 Å and 1 O at 1.95 Å", "nearest_other_atom_there": "O at 3.22 Å", "nearest_Cs_there_had_they_not_moved": "2.42 to 2.50 Å"}, "by_the_learned_potential_alone": {"barrier_in_all_three_directions_without_size_correction_eV": 2.2, "energies_along_the_limiting_hop_without_size_correction_eV": [0.23, 0.72, 2.19, 2.12, 2.07, 2.13, 2.2, 0.75, 0.24], "limiting_hop_bows_by_Å": 1.0}}, "ground_state": {"method": "r²SCAN", "program": "dft", "energy_above_hull_meV_per_atom": 0, "magnetic_order": "none"}, "notes_on_the_results": {"notes": ["As the potential relaxes it in this supercell, without DFT, the interstitial can rest in several forms. Form A is at (0.17, 0.50, 0.00), with 1 O at 1.46 Å. Form B, which is 0.23 eV higher, is a pair of O atoms 1.44 Å apart, in place of one on a site of O2. Form C, which is 0.49 eV higher, is at (0.00, 0.50, 0.05), with 1 O at 1.46 Å.", "For the interstitial, DFT's energy is that of a structure which the potential relaxed and DFT didn't, since DFT's forces on it were already small. The path also needs 2 other kinds of hop, with lower saddles, which this calculation left to the potential.", "The barrier isn't corrected for the strain between the defect and its periodic copies, which is often worth 0.1 eV. The potential's correction, from a cell of 252 atoms (18.7 Å), wasn't applied, since not every form and saddle could be followed into that cell. With the larger cell's energies, the potential's own barrier would go from 2.20 to 2.08 eV. No elastic band was run there, and its forms and saddles were only relaxed again, so one of them may have turned into another.", "In the potential, and before any correction for the cell's size, the limiting hop has a resting place on the way, 0.12 eV below the saddle.", "The supercell's net moment is 0.0 μB with the interstitial at rest, and 2.0 at the saddle, where the moving O has 1.2. Each was started from one pattern of spins, and other states of the spins or orbitals, which weren't searched, could shift the barrier.", "On the potential's interstitial and saddle, r²SCAN found forces of 0.16 eV/Å (rms). Relaxing the saddle in r²SCAN moved atoms by up to 0.07 Å. That took 3 steps for the saddle.", "Of 40 candidate hops, the potential has a finished band for 28. The search dropped 10 of the 40 beforehand, for lying over about 5 eV halfway or for sliding to another resting place. With no correction for the cell's size, it has the limiting hop's top at 2.20 eV. The lowest hops that this calculation left to the potential are one from form B to form B, in which the interstitial only turns in place, 2 atoms moving by 1.02 and 1.02 Å, with its top at 0.36 eV; one from form A to form C, of 0.73 Å along c, at 0.60 eV; one from form A to form A, of 2.65 Å in the ab plane, at 1.30 eV. Those with no finished band include one from form A to form A, of 0.73 Å along a, whose roughly relaxed middle lies at 0.00 eV.", "The easiest path, which crosses the crystal in the ab plane, takes 1.49 eV with a size correction, by a calculation that rests partly on structures which only the potential relaxed.", "For such a defect a potential can be much farther from DFT than for a simple ion in a salt. To the potential this lattice is squeezed, with a mean pressure of 1.1 GPa, which can shift its own values.", "In the supercell the potential has 1.30 eV for the saddle that limits its own easiest path, and on the same structures, with no atom moved, a second potential, MACE-MPA-0, has 1.26 eV."]}, "run_times": {"this_property": ["The learned potential PET-OMat, relaxations and nudged elastic bands for an interstitial's hops, then single points of the smaller cell in MACE-MPA-0 (64 atoms, at least 28 paths, minima and saddles relaxed again with 253 atoms): 2.9 h on 16 vCPUs (Intel Xeon).", "The learned potential PET-OMat, finite-difference Hessian to precondition DFT's steps, 3 runs (64 atoms): 31 to 38 s each on 4 vCPUs (AMD EPYC), summing to 1.7 min.", "r²SCAN single point, 8 runs (64 atoms, 1 k-point, spin-polarised): 38 s to 3.2 min each on 4 vCPUs, summing to 9.3 min.", "Together these used 47 vCPU-hours."]}}